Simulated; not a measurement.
{"formula": "Rb6CdBr8", "space_group": "Fm-3m", "property": "effective masses", "method": {"name": "r²SCAN+rVV10 without spin–orbit coupling or phonons, as the bare bands' conductivity masses, averaged over each edge's carriers at 300 K", "program": "The DFT code and BoltzTraP2 26.3.1", "known_error": "We have no test on bands as narrow as its holes', whose masses depend strongly on the functional, and whose real carriers often hop as small polarons, while in our tests the electrons' masses of 12 semiconductors were 8% off HSE06's."}, "notes": ["The distance to the next band is the least at one k-point, among the states within 0.1 eV of the edge.", "A density-of-states mass gives the effective density of states at 300 K, and can lie under the conductivity mass where a band isn't parabolic.", "The remaining notes are on the crystal's structure and ground state.", "The gap of a halide in r²SCAN+rVV10 is typically 25 to 35% too narrow, by our tests."], "caution": "Some of these results are doubtful; see the notes after them.", "structure": {"cell": {"a": 13.507}, "sites": [["Rb", "24d", 0, 0.25, 0.25], ["Cd", "4a", 0, 0, 0], ["Br", "8c", 0.25, 0.25, 0.25], ["Br", "24e", 0.2091, 0, 0]], "relaxed_in": "r²SCAN+rVV10", "starting_structure": "a calculated one, made by putting other elements into a structure from the Materials Project or the Crystallography Open Database and relaxing it with the learned potential PET-OMat"}, "values": {"electron_mass_mₑ": 0.52, "electron_density_of_states_mass_mₑ": 0.51, "effective_density_of_conduction_states_at_300_K_per_cm3": 9.2e+18, "conduction_bottom_at": "Γ", "distance_to_the_next_conduction_band_eV": 1.7, "hole_mass_mₑ": 21, "hole_density_of_states_mass_mₑ": 17, "effective_density_of_valence_states_at_300_K_per_cm3": 1.7e+21, "valence_top_at": "X", "distance_to_the_next_valence_band_eV": 0.0}, "ground_state": {"method": "r²SCAN+rVV10", "program": "dft", "energy_above_hull_meV_per_atom": 37, "magnetic_order": "none"}, "notes_on_the_results": {"notes": ["A check of the slopes at some points suggests that the interpolation makes the holes about 8% too light."]}, "run_times": {"this_property": ["r²SCAN+rVV10 single point with band energies (15 atoms, 16 k-points, bands at 10 k-points): 10 s on 4 vCPUs (AMD EPYC).", "r²SCAN+rVV10 single point with band energies, 4 runs (15 atoms, 16 k-points): from 10 s (bands at 31 k-points) to 39 s (bands at 320 k-points) on 16 vCPUs (AMD EPYC), summing to 92 s.", "BoltzTraP2, band interpolation and Boltzmann transport (15 atoms, 15 bands, 73 irreducible k-points): 5 s on 4 vCPUs (AMD EPYC).", "Together these used 26 vCPU-minutes."]}}